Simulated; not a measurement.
{"subject": "A step of wet etching: the In–O bond of InCl₂(H₂O)–OIn(OH)₂(H₂O), attacked in water by HF with H₃O⁺, with 3 further water molecules", "context": "The cluster is a free molecule that stands for one site of In₂O₃, with no lattice to hold it. A metal starts with at most four neighbours here, fewer than it has in many solids, and so may react far more easily than its film. Its levels include its uptake of water, which is taken to be fast, so they aren't like for like with a nonmetal's. It can take up only the case's own few waters, which it shares with any second metal, so it may still have too few. The etchant is met in acidified HF. Clusters and etchants are crossed systematically, so this needn't be a workable etch, and one step's rate isn't a film's etch rate.", "cluster_smiles": "[OH][In]([OH])(<-[OH2])[O:2][In:1](<-[OH2])([Cl])[Cl]", "etchant_smiles": "[FH:3].[OH3+]", "numbered_atoms": "1 is the centre, 2 leaves it, and 3 or an atom like it attacks. Protons on N, O, S and halogens are free to move, so the names are of the starting forms.", "total_charge": 1, "method": {"search": "A learned potential (OrbMol-v2), with a correction for the solvent that we fitted to DFT, searched at random for the complexes, intermediates and saddles, with protons passing directly or by way of the other molecules. It kept only paths on which the named etchant breaks the named bond, though a water may bind the centre too, and which leave the cluster's other bonds whole. So an attack by another of the molecules, on another bond or on a capping group may be faster. It also left out structures with a further bridge to a metal, which can be much lower. Most of that search ran on a quicker network that we taught to copy the potential, which then refined the lowest. A second search tried more of the waters on each metal, and other ways of sharing them and their protons, at the minima and saddles of the likelier paths, and a third did so again at those that then seemed to decide the barrier. DFT converged those that seemed clearly lower, and ωB97M-V chose among them. B3LYP-D4 binds each of a metal's ligands about 10 kJ/mol more weakly than ωB97M-V. That, and its liking for H₃O⁺, were then allowed for in choosing those forms, the paths and the side wells. All structures are closed shells, so no path by way of radicals, or of the solid's own electrons and holes, was searched.", "structures_and_vibrations": "B3LYP-D4 in PySCF, in a C-PCM continuum of water with SMD's radii (but at least 2 Å for metals), then converged the lowest candidates, followed each saddle downhill to both its ends by relaxations in short steps, and gave the vibrations, by differences of its forces. Its basis is def2-SVP on H to F, and def2-TZVP on heavier atoms without the main groups' f functions, with diffuse functions on N, chalcogens and halogens. Every structure, vibration and energy here is from DFT or beyond. ", "energies": "Final energies are single points by PySCF, in the def2-TZVPD basis with density fitting, in SMD's continuum of water at 25 °C, with SMD18's radii for Br and I and at least 2 Å for each metal. Elements past Kr have def2's scalar-relativistic core potentials, and there is no other relativity, no spin–orbit coupling and no counterpoise correction. The second continuum is C-PCM, with 1.2 times the van der Waals radii (1.32 Å for H, and at least 2.4 Å for metals) and no surface tensions. The values in a vacuum are on the same structures. There most ions with two or more negative charges don't bind their last electrons, which only the basis holds in. CCSD(T) is a composite estimate of its basis limit in a vacuum, with ωB97M-V's solvation energy added: Hartree–Fock in quadruple zeta, MP2's correlation extrapolated from triple and quadruple zeta (both by PySCF), and Psi4's DLPNO-CCSD(T) less its local MP2 in triple zeta, with its normal cut-offs, but for a tight one on pairs and looser ones on triples. The bases are jun-cc-pV(n+d)Z for H, B to F and Al to Cl, cc-pwCVnZ for the d block, and aug-cc-pwCVnZ less its highest diffuse shell for the heavier p block, with core potentials from Cu on. The d block's outer cores and the heavier p block's d shells are correlated, and other cores are frozen. On 14 small reactions of ours, the local approximation was 0.014 eV (0.6% of their mean size) from canonical CCSD(T) on average, and at most 0.04 eV (3%), and bound every complex a little too weakly.", "charges_and_bond_orders": "Charges, Wiberg's bond orders (both in intrinsic atomic orbitals) and frontier levels are ωB97M-V's in SMD. Atoms are numbered by their lines in that point's own structure, and angles are in degrees.", "free_energies": "A free energy adds to each method's energy the zero-point and thermal terms of a rigid rotor and harmonic oscillator, with Grimme's free-rotor entropy for soft modes, at 1 mol/L. Each state is the lowest arrangement that was found for it, with no symmetry number or entropy of conformers, so values are for one bond. Changes of conformer and of hydrogen bonds, the moves of protons away from an intermediate's centre or within the reactants' and products' complexes, and a metal's uptake of water are all taken to be fast.", "barriers_and_rates": "The barrier is the largest rise in free energy along the path, from the separate reactants, their complex, or any intermediate that is reached before that rise's top. B3LYP-D4, with estimated thermal terms, judges which minima off the path are so reached. But where such a minimum seemed deep enough to raise the barrier, and its way in lay within about 30 kJ/mol of that top, ωB97M-V at 25 °C settles it for all methods. Every method's barrier is along the path that is lowest by ωB97M-V, which needn't be its own lowest. Rates are Eyring's, with no tunnelling or recrossing. The continuum is that of pure water at 25 °C at every temperature, which is a rough stand-in for a hot or concentrated bath, and its own entropy is counted in the energy. Bringing molecules together costs a gas's entropy here, so a barrier from the separate reactants probably grows too fast with temperature, by roughly 15 kJ/mol in 100 K, and these rates give no reliable activation energy."}, "known_errors": "These calculations missed their check against measurements, in every method. On 31 measured rates of molecules in water, ωB97M-V's barriers are 13 kJ/mol (17%) off on average, which is over a hundredfold in rate. It orders 49 of 53 clearly different pairs of molecules' rates rightly, but its differences are about as far off as the measured ones are large. Against 19 etch rates of Si, Ge and their compounds, each taken as one site's barrier, it's 27 kJ/mol (30%) off, and orders only 16 of 21 clear pairs rightly, so it doesn't predict selectivities. Its 22 activation energies are 30 kJ/mol (51%) too low on average. No molecule tested an oxidation, fluoride's attack on Si, or any bond of Si or Ge but Si–O, and nothing tested HfO₂, ZrO₂, a low-k film or any III–V compound but AlN. For metals, ωB97M-V's barriers are 15 kJ/mol (29%) too low on average for eight exchanges on dissolved Al and Ga. Against nine etch rates of metals' oxides they are 44 (54%) too low, and order only 8 of 14 clear pairs rightly. In our own tests, three new searches in place of the one, with an earlier and less thorough way of following them up, moved 102 barriers by 4 kJ/mol (6%) on average, 13 of them by over 10, and by at most 26. Converging and vibrating the structures again in a triple-zeta basis on every atom moved 21 smaller cases' barriers by 1.2 kJ/mol (1.4%) on average, and by at most 4. The forces leave out the grid's response. Adding it, on a finer grid, moved 34 structures' free energies by 0.3 kJ/mol on average (0.4% of a typical barrier), and by at most 3.", "separate_reactants": {"about": "The zero of every level is the cluster alone at 1 mol/L, and the etchant together with its waters at 1 mol/L, each in the continuum. That leaves out the coming together of HF and H₃O⁺ from a dilute bath, whose free energy is +21 kJ/mol by ωB97M-V at 1 mol/L, from three waters round each. The cluster's form has OH(In) and OH(In)(In) in place of the named form's O(In)(In) and OH₂(In), since none was found that is clearly lower by ωB97M-V. Its metal has taken up no more water there, so the other levels include any that it then binds.", "cluster": {"centre": "In6", "centre's_charge": 1.39, "centre's_neighbours": [{"atoms": "In6–O5", "group": "OH(In), which leaves", "length_ang": 2.118, "bond_order": 0.41, "charge": -0.9, "hydrogen_bonds_accepted": 0}, {"atoms": "In6–O7", "group": "OH", "length_ang": 2.068, "bond_order": 0.52, "charge": -0.9, "hydrogen_bonds_accepted": 1, "angle_from_the_leaving_atom": 98}, {"atoms": "In6–Cl8", "group": "Cl", "length_ang": 2.393, "bond_order": 0.75, "charge": -0.5, "hydrogen_bonds_accepted": 0, "angle_from_the_leaving_atom": 107}, {"atoms": "In6–Cl9", "group": "Cl", "length_ang": 2.396, "bond_order": 0.74, "charge": -0.5, "hydrogen_bonds_accepted": 0, "angle_from_the_leaving_atom": 109}], "highest_filled_eV": -10.834, "lowest_empty_eV": -0.277, "imaginary_modes_counted_as_real_per_cm": ["16i"]}, "etchant_with_its_waters": {"molecules": "HF + H₃O⁺ + 3 H₂O", "highest_filled_eV": -12.274, "imaginary_modes_counted_as_real_per_cm": ["30i"]}}, "mechanism": "binding first: the metal takes a new group, beside its waters or in place of one, and the bond breaks afterwards", "lowest_path_found": [{"point": "the reactants' complex", "molecules": "In₂H₁₆O₉Cl₂²⁺ + F⁻", "free_energy_at_25_C_kJ_per_mol": {"ωB97M-V": -124.3, "PBE0-D3(BJ)": -90.8, "r²SCAN-D4": -119.7, "LC-ωPBE-D3(BJ)": -107.4, "ωB97M-V in C-PCM": -146.1}, "energy_without_thermal_terms_by_ωB97M-V_kJ_per_mol": -211.3, "centre": "In6", "centre's_charge": 1.33, "centre's_neighbours": [{"atoms": "In6–O5", "group": "OH(In), which leaves", "length_ang": 2.172, "bond_order": 0.35, "charge": -0.89, "hydrogen_bonds_accepted": 0}, {"atoms": "In6–O1", "group": "OH₂", "length_ang": 2.284, "bond_order": 0.28, "charge": -0.76, "hydrogen_bonds_accepted": 0, "angle_from_the_leaving_atom": 85}, {"atoms": "In6–Cl8", "group": "Cl", "length_ang": 2.459, "bond_order": 0.67, "charge": -0.55, "hydrogen_bonds_accepted": 0, "angle_from_the_leaving_atom": 175}, {"atoms": "In6–Cl9", "group": "Cl", "length_ang": 2.477, "bond_order": 0.64, "charge": -0.57, "hydrogen_bonds_accepted": 0, "angle_from_the_leaving_atom": 88}, {"atoms": "In6–O12", "group": "OH₂", "length_ang": 2.287, "bond_order": 0.27, "charge": -0.74, "hydrogen_bonds_accepted": 0, "angle_from_the_leaving_atom": 85}, {"atoms": "In6–O13", "group": "OH₂", "length_ang": 2.28, "bond_order": 0.27, "charge": -0.75, "hydrogen_bonds_accepted": 0, "angle_from_the_leaving_atom": 83}], "imaginary_modes_counted_as_real_per_cm": ["115i"]}, {"point": "saddle 1", "what": "Between the two ends of its descents, In6–F10 forms.", "unstable_mode_per_cm": "98i", "that_mode_mostly_changes": ["In6–F10"], "free_energy_at_25_C_kJ_per_mol": {"ωB97M-V": -101.9, "PBE0-D3(BJ)": -74.6, "r²SCAN-D4": -100.9, "LC-ωPBE-D3(BJ)": -88.2, "ωB97M-V in C-PCM": -123.0}, "energy_without_thermal_terms_by_ωB97M-V_kJ_per_mol": -185.8, "centre": "In6", "centre's_charge": 1.34, "centre's_neighbours": [{"atoms": "In6–O5", "group": "OH(In), which leaves", "length_ang": 2.122, "bond_order": 0.41, "charge": -0.89, "hydrogen_bonds_accepted": 0}, {"atoms": "In6–Cl8", "group": "Cl", "length_ang": 2.43, "bond_order": 0.7, "charge": -0.52, "hydrogen_bonds_accepted": 0, "angle_from_the_leaving_atom": 153}, {"atoms": "In6–Cl9", "group": "Cl", "length_ang": 2.434, "bond_order": 0.68, "charge": -0.54, "hydrogen_bonds_accepted": 0, "angle_from_the_leaving_atom": 101}, {"atoms": "In6–F10", "group": "F", "length_ang": 2.83, "bond_order": 0.09, "charge": -0.66, "hydrogen_bonds_accepted": 3, "angle_from_the_leaving_atom": 75}, {"atoms": "In6–O11", "group": "OH₂", "length_ang": 2.286, "bond_order": 0.26, "charge": -0.73, "hydrogen_bonds_accepted": 0, "angle_from_the_leaving_atom": 85}, {"atoms": "In6–O13", "group": "OH₂", "length_ang": 2.22, "bond_order": 0.32, "charge": -0.76, "hydrogen_bonds_accepted": 0, "angle_from_the_leaving_atom": 87}]}, {"point": "intermediate 1", "what": "an intermediate with the bond whole, and a new group other than water on the metal", "molecules": "In₂H₁₄O₈Cl₂F⁺ + H₂O", "free_energy_at_25_C_kJ_per_mol": {"ωB97M-V": -135.8, "PBE0-D3(BJ)": -100.2, "r²SCAN-D4": -129.6, "LC-ωPBE-D3(BJ)": -116.3, "ωB97M-V in C-PCM": -162.3}, "energy_without_thermal_terms_by_ωB97M-V_kJ_per_mol": -220.2, "centre": "In6", "centre's_charge": 1.35, "centre's_neighbours": [{"atoms": "In6–O5", "group": "OH(In), which leaves", "length_ang": 2.167, "bond_order": 0.36, "charge": -0.9, "hydrogen_bonds_accepted": 0}, {"atoms": "In6–Cl8", "group": "Cl", "length_ang": 2.512, "bond_order": 0.58, "charge": -0.55, "hydrogen_bonds_accepted": 1, "angle_from_the_leaving_atom": 89}, {"atoms": "In6–Cl9", "group": "Cl", "length_ang": 2.46, "bond_order": 0.67, "charge": -0.55, "hydrogen_bonds_accepted": 0, "angle_from_the_leaving_atom": 165}, {"atoms": "In6–F10", "group": "F", "length_ang": 2.121, "bond_order": 0.35, "charge": -0.67, "hydrogen_bonds_accepted": 1, "angle_from_the_leaving_atom": 97}, {"atoms": "In6–O12", "group": "OH₂", "length_ang": 2.332, "bond_order": 0.23, "charge": -0.72, "hydrogen_bonds_accepted": 0, "angle_from_the_leaving_atom": 81}, {"atoms": "In6–O13", "group": "OH₂", "length_ang": 2.258, "bond_order": 0.28, "charge": -0.75, "hydrogen_bonds_accepted": 0, "angle_from_the_leaving_atom": 80}]}, {"point": "saddle 2", "what": "Between the two ends of its descents, In6–O5 breaks.", "unstable_mode_per_cm": "84i", "that_mode_mostly_changes": ["O5–In6"], "free_energy_at_25_C_kJ_per_mol": {"ωB97M-V": -89.7, "PBE0-D3(BJ)": -63.4, "r²SCAN-D4": -89.2, "LC-ωPBE-D3(BJ)": -74.1, "ωB97M-V in C-PCM": -112.0}, "energy_without_thermal_terms_by_ωB97M-V_kJ_per_mol": -174.8, "centre": "In6", "centre's_charge": 1.37, "centre's_neighbours": [{"atoms": "In6–O5", "group": "OH(In), which leaves", "length_ang": 3.079, "bond_order": 0.06, "charge": -0.9, "hydrogen_bonds_accepted": 1}, {"atoms": "In6–Cl8", "group": "Cl", "length_ang": 2.462, "bond_order": 0.65, "charge": -0.52, "hydrogen_bonds_accepted": 1, "angle_from_the_leaving_atom": 78}, {"atoms": "In6–Cl9", "group": "Cl", "length_ang": 2.413, "bond_order": 0.73, "charge": -0.52, "hydrogen_bonds_accepted": 0, "angle_from_the_leaving_atom": 158}, {"atoms": "In6–F10", "group": "F", "length_ang": 2.088, "bond_order": 0.38, "charge": -0.66, "hydrogen_bonds_accepted": 1, "angle_from_the_leaving_atom": 96}, {"atoms": "In6–O12", "group": "OH₂", "length_ang": 2.233, "bond_order": 0.3, "charge": -0.76, "hydrogen_bonds_accepted": 0, "angle_from_the_leaving_atom": 54}, {"atoms": "In6–O13", "group": "OH₂", "length_ang": 2.195, "bond_order": 0.33, "charge": -0.76, "hydrogen_bonds_accepted": 0, "angle_from_the_leaving_atom": 80}]}, {"point": "the products' complex", "molecules": "InH₁₀O₆⁺ + InH₆O₃Cl₂F", "free_energy_at_25_C_kJ_per_mol": {"ωB97M-V": -111.1, "PBE0-D3(BJ)": -75.8, "r²SCAN-D4": -106.6, "LC-ωPBE-D3(BJ)": -91.7, "ωB97M-V in C-PCM": -129.8}, "energy_without_thermal_terms_by_ωB97M-V_kJ_per_mol": -193.0, "centre": "In6", "centre's_charge": 1.35, "centre's_neighbours": [{"atoms": "In6–O5", "group": "OH₂(In), which leaves", "length_ang": 4.004, "bond_order": 0, "charge": -0.73, "hydrogen_bonds_accepted": 0}, {"atoms": "In6–Cl8", "group": "Cl", "length_ang": 2.451, "bond_order": 0.67, "charge": -0.55, "hydrogen_bonds_accepted": 0}, {"atoms": "In6–Cl9", "group": "Cl", "length_ang": 2.452, "bond_order": 0.67, "charge": -0.55, "hydrogen_bonds_accepted": 0}, {"atoms": "In6–F10", "group": "F", "length_ang": 2.132, "bond_order": 0.33, "charge": -0.64, "hydrogen_bonds_accepted": 2}, {"atoms": "In6–O11", "group": "OH₂", "length_ang": 2.263, "bond_order": 0.28, "charge": -0.74, "hydrogen_bonds_accepted": 0}, {"atoms": "In6–O12", "group": "OH₂", "length_ang": 2.299, "bond_order": 0.25, "charge": -0.72, "hydrogen_bonds_accepted": 0}, {"atoms": "In6–O13", "group": "OH₂", "length_ang": 2.264, "bond_order": 0.28, "charge": -0.74, "hydrogen_bonds_accepted": 0}]}], "barrier": {"at_25_C_kJ_per_mol": {"ωB97M-V": 46.1, "PBE0-D3(BJ)": 36.8, "r²SCAN-D4": 40.4, "LC-ωPBE-D3(BJ)": 42.2, "ωB97M-V in C-PCM": 50.2}, "range_over_the_methods_kJ_per_mol": 13.4, "that_range_as_percent_of_ωB97M-V's_barrier": 29, "by_ωB97M-V_it_runs": "from intermediate 1 to saddle 2", "its_parts_by_ωB97M-V_kJ_per_mol": {"energy_in_a_vacuum": 33.2, "the_continuum": 12.2, "zero_point_energy": -3.1, "thermal_enthalpy": -3.7, "minus_T_times_entropy": 7.4}, "the_same_rise_by_the_structures'_B3LYP-D4_kJ_per_mol": 39.0}, "rates": [{"celsius": 25, "barrier_by_ωB97M-V_kJ_per_mol": 46.1, "log10_of_the_rate_per_second_with_1_mol_per_L_of_etchant_with_its_parts_together": {"ωB97M-V": 4.7, "PBE0-D3(BJ)": 6.3, "r²SCAN-D4": 5.7, "LC-ωPBE-D3(BJ)": 5.4, "ωB97M-V in C-PCM": 4.0}}, {"celsius": 80, "barrier_by_ωB97M-V_kJ_per_mol": 47.3, "log10_of_the_rate_per_second_with_1_mol_per_L_of_etchant_with_its_parts_together": {"ωB97M-V": 5.9, "PBE0-D3(BJ)": 7.2, "r²SCAN-D4": 6.7, "LC-ωPBE-D3(BJ)": 6.4, "ωB97M-V in C-PCM": 5.3}}], "another_path": {"mechanism": "binding first: the metal takes a new group, beside its waters or in place of one, and the bond breaks afterwards", "points": ["the reactants' complex", "saddle 1", "intermediate 1", {"point": "saddle 3", "what": "Between the two ends of its descents, H23 moves from O11 to O5 and H29 moves from O4 to O11.", "unstable_mode_per_cm": "713i", "that_mode_mostly_changes": ["O5–H23", "O11–H23"], "free_energy_at_25_C_kJ_per_mol": {"ωB97M-V": -93.1, "PBE0-D3(BJ)": -68.6, "r²SCAN-D4": -101.3, "LC-ωPBE-D3(BJ)": -80.6, "ωB97M-V in C-PCM": -110.8}, "energy_without_thermal_terms_by_ωB97M-V_kJ_per_mol": -166.9, "centre": "In6", "centre's_charge": 1.35, "centre's_neighbours": [{"atoms": "In6–O5", "group": "OH(In), which leaves", "length_ang": 2.264, "bond_order": 0.27, "charge": -0.78, "hydrogen_bonds_accepted": 1}, {"atoms": "In6–Cl8", "group": "Cl", "length_ang": 2.472, "bond_order": 0.63, "charge": -0.57, "hydrogen_bonds_accepted": 0, "angle_from_the_leaving_atom": 85}, {"atoms": "In6–Cl9", "group": "Cl", "length_ang": 2.46, "bond_order": 0.67, "charge": -0.56, "hydrogen_bonds_accepted": 0, "angle_from_the_leaving_atom": 174}, {"atoms": "In6–F10", "group": "F", "length_ang": 2.111, "bond_order": 0.35, "charge": -0.66, "hydrogen_bonds_accepted": 1, "angle_from_the_leaving_atom": 83}, {"atoms": "In6–O12", "group": "OH₂", "length_ang": 2.315, "bond_order": 0.25, "charge": -0.71, "hydrogen_bonds_accepted": 0, "angle_from_the_leaving_atom": 86}, {"atoms": "In6–O13", "group": "OH₂", "length_ang": 2.228, "bond_order": 0.31, "charge": -0.76, "hydrogen_bonds_accepted": 0, "angle_from_the_leaving_atom": 90}], "other_changing_bonds": [{"atoms": "O4–H29", "length_ang": 1.474, "bond_order": 0.23}, {"atoms": "O5–H23", "length_ang": 1.241, "bond_order": 0.39}, {"atoms": "O11–H23", "length_ang": 1.186, "bond_order": 0.44}, {"atoms": "O11–H29", "length_ang": 1.053, "bond_order": 0.61}]}, {"point": "intermediate 2", "what": "an intermediate with the bond whole, and a new group other than water on the metal", "molecules": "In₂H₁₄O₈Cl₂F⁺ + H₂O", "free_energy_at_25_C_kJ_per_mol": {"ωB97M-V": -95.3, "PBE0-D3(BJ)": -66.7, "r²SCAN-D4": -94.9, "LC-ωPBE-D3(BJ)": -77.3, "ωB97M-V in C-PCM": -111.9}, "energy_without_thermal_terms_by_ωB97M-V_kJ_per_mol": -179.8, "centre": "In6", "centre's_charge": 1.36, "centre's_neighbours": [{"atoms": "In6–O5", "group": "OH₂(In), which leaves", "length_ang": 2.392, "bond_order": 0.2, "charge": -0.69, "hydrogen_bonds_accepted": 0}, {"atoms": "In6–Cl8", "group": "Cl", "length_ang": 2.457, "bond_order": 0.65, "charge": -0.56, "hydrogen_bonds_accepted": 0, "angle_from_the_leaving_atom": 83}, {"atoms": "In6–Cl9", "group": "Cl", "length_ang": 2.45, "bond_order": 0.68, "charge": -0.54, "hydrogen_bonds_accepted": 0, "angle_from_the_leaving_atom": 178}, {"atoms": "In6–F10", "group": "F", "length_ang": 2.1, "bond_order": 0.36, "charge": -0.66, "hydrogen_bonds_accepted": 1, "angle_from_the_leaving_atom": 86}, {"atoms": "In6–O12", "group": "OH₂", "length_ang": 2.299, "bond_order": 0.27, "charge": -0.72, "hydrogen_bonds_accepted": 0, "angle_from_the_leaving_atom": 82}, {"atoms": "In6–O13", "group": "OH₂", "length_ang": 2.222, "bond_order": 0.32, "charge": -0.75, "hydrogen_bonds_accepted": 0, "angle_from_the_leaving_atom": 81}], "imaginary_modes_counted_as_real_per_cm": ["58i"]}, {"point": "held point 1", "what": "No lower saddle was found for this part, in which In6–O5 breaks. In its place this is the structure relaxed with O5–In6 held apart, from which DFT falls to the bonded side when it's let go.", "force_left_on_that_bond_eV_per_ang": 0.04, "free_energy_at_25_C_kJ_per_mol": {"ωB97M-V": -82.0, "PBE0-D3(BJ)": -63.5, "r²SCAN-D4": -78.6, "LC-ωPBE-D3(BJ)": -69.7, "ωB97M-V in C-PCM": -94.7}, "energy_without_thermal_terms_by_ωB97M-V_kJ_per_mol": -167.9, "centre": "In6", "centre's_charge": 1.39, "centre's_neighbours": [{"atoms": "In6–O5", "group": "OH₂(In), which leaves", "length_ang": 3.679, "bond_order": 0, "charge": -0.73, "hydrogen_bonds_accepted": 0}, {"atoms": "In6–Cl8", "group": "Cl", "length_ang": 2.389, "bond_order": 0.75, "charge": -0.5, "hydrogen_bonds_accepted": 0, "angle_from_the_leaving_atom": 74}, {"atoms": "In6–Cl9", "group": "Cl", "length_ang": 2.393, "bond_order": 0.76, "charge": -0.5, "hydrogen_bonds_accepted": 0, "angle_from_the_leaving_atom": 170}, {"atoms": "In6–F10", "group": "F", "length_ang": 2.061, "bond_order": 0.4, "charge": -0.65, "hydrogen_bonds_accepted": 1, "angle_from_the_leaving_atom": 67}, {"atoms": "In6–O13", "group": "OH", "length_ang": 2.072, "bond_order": 0.49, "charge": -0.86, "hydrogen_bonds_accepted": 2, "angle_from_the_leaving_atom": 67}]}, "the products' complex"], "barrier_at_25_C_kJ_per_mol": {"ωB97M-V": 53.8, "PBE0-D3(BJ)": 36.6, "r²SCAN-D4": 51.0, "LC-ωPBE-D3(BJ)": 46.6, "ωB97M-V in C-PCM": 67.6}}, "net_reaction": {"about": "That bond's reaction with the neutral reagent, between separate molecules in the continuum with no explicit water, each at 1 mol/L but for water, which is pure. The form of [OH][In]([OH])(<-[OH2])[O][In](<-[OH2])([Cl])[Cl] that is used has OH(In) and OH(In)(In) in place of the named form's O(In)(In) and OH₂(In), since none was found that is clearly lower by ωB97M-V. Against eight measured equilibria, ωB97M-V's net reactions are 28 kJ/mol (109%) too favourable for the four in which HF replaces a borate's OH, and 6 (47%) off on average for the rest. Against the NBS tables (Wagman et al., J. Phys. Chem. Ref. Data 11, Suppl. 2, 1982), ωB97M-V in SMD hydrates a lone HF 14 kJ/mol (43%) too weakly, and a water 4 kJ/mol (16%) too strongly, which by itself makes the side with HF too high.", "smiles": "F + [OH][In]([OH])(<-[OH2])[O][In](<-[OH2])([Cl])[Cl] >> [OH2]->[In]([F])([Cl])[Cl] + [OH][In]([OH])([OH])<-[OH2]", "free_energy_at_25_C_kJ_per_mol": {"ωB97M-V": 5.3, "PBE0-D3(BJ)": 12.0, "r²SCAN-D4": 8.1, "LC-ωPBE-D3(BJ)": 8.1, "CCSD(T)": 8.6, "ωB97M-V in C-PCM": 13.4}, "energy_without_thermal_terms_by_ωB97M-V_kJ_per_mol": 27.3}, "starts_in_the_search": 11802, "doubts": ["Some of these results are doubtful; see the notes after them."], "series": ["MCl₂(H₂O)–OM(OH)₂(H₂O), in which what changes is the element M", "InCl₂(H₂O)–OIn(OH)₂(H₂O) with each etchant"], "structures_ang": {"the separate cluster": ["O -0.999 3.155 0.331", "In 0.206 1.524 0.447", "O 2.016 1.496 1.379", "O 0.513 0.874 -1.607", "O -0.950 -0.185 0.965", "In -0.608 -2.135 0.211", "O -0.025 -1.596 -1.698", "Cl -2.702 -3.293 0.275", "Cl 1.088 -3.208 1.520", "H -0.567 3.906 0.769", "H 2.294 0.572 1.488", "H -0.043 1.347 -2.248", "H -1.247 -0.176 1.890", "H 0.311 -0.142 -1.712", "H 0.716 -2.138 -2.011"], "the reactants' complex": ["O 1.830 -1.077 -1.103", "In -0.373 1.220 0.467", "O 1.349 0.846 1.800", "O -0.055 3.432 0.735", "O -0.798 -0.849 0.372", "In -0.117 -2.272 -1.120", "O 0.557 1.234 -1.410", "Cl 0.856 -3.799 -2.784", "Cl -2.325 -3.382 -0.955", "F 2.378 -1.396 1.434", "O -2.402 1.825 -0.359", "O -0.742 -0.682 -2.640", "O 0.823 -3.283 0.694", "O -1.509 1.445 2.407", "H 1.579 -0.125 -1.255", "H 2.057 1.504 1.715", "H 0.807 3.754 0.420", "H -0.137 3.744 1.653", "H 1.346 -4.076 0.493", "H 0.831 2.110 -1.718", "H 2.190 -1.122 -0.176", "H -2.458 1.239 2.344", "H -2.340 2.210 -1.250", "H -3.012 1.072 -0.445", "H -0.442 -0.855 -3.547", "H -0.289 0.169 -2.345", "H -1.163 0.879 3.119", "H -1.689 -1.075 0.682", "H 1.783 -0.075 1.675", "H 1.464 -2.614 1.096"], "saddle 1": ["O -0.194 0.778 2.406", "In -0.148 1.363 0.285", "O 1.850 0.406 0.205", "O 0.710 3.270 1.147", "O -1.125 -0.454 -0.327", "In -0.470 -1.780 -1.847", "O 0.074 2.138 -1.644", "Cl 1.248 -3.008 -3.050", "Cl -2.576 -2.290 -2.955", "F 1.424 -2.063 0.236", "O -0.668 -3.412 -0.258", "O 0.607 -1.672 2.690", "O 0.063 0.027 -3.021", "O -2.164 2.310 0.703", "H 0.108 -0.180 2.566", "H 2.353 0.655 -0.588", "H 1.287 3.751 0.529", "H 1.233 3.146 1.958", "H 0.916 -0.043 -3.479", "H -0.667 2.719 -1.876", "H -1.075 0.866 2.807", "H -2.180 3.278 0.607", "H -0.609 -4.324 -0.588", "H 0.202 -3.196 0.168", "H 1.356 -1.759 3.300", "H 0.970 -1.876 1.787", "H -2.873 1.976 0.127", "H -1.460 -0.953 0.435", "H 1.741 -0.607 0.177", "H 0.068 0.931 -2.500"], "intermediate 1": ["O 1.508 1.631 2.832", "In 0.725 0.374 1.130", "O -1.071 0.164 2.463", "O 1.508 -1.355 2.374", "O -0.162 -0.989 -0.255", "In -0.384 -0.555 -2.367", "O -0.338 2.136 0.266", "Cl -2.879 -0.566 -2.070", "Cl -0.267 -0.576 -4.823", "F -0.240 1.555 -2.203", "O -2.877 1.109 0.732", "O -0.229 -2.877 -2.503", "O 1.869 -0.581 -2.224", "O 2.478 0.553 0.013", "H -0.810 -3.300 -3.158", "H -1.202 -0.740 2.794", "H 1.467 -2.207 1.906", "H 2.434 -1.255 2.653", "H -0.283 2.010 -0.733", "H -1.298 2.038 0.462", "H 0.813 2.014 3.395", "H 2.730 1.481 -0.104", "H -3.752 1.477 0.930", "H -2.982 0.586 -0.091", "H 2.055 2.381 2.539", "H -0.427 -3.314 -1.658", "H 2.173 -0.096 -1.372", "H -0.983 -1.362 0.101", "H -1.883 0.400 1.938", "H 2.309 -0.136 -2.966"], "saddle 2": ["O 1.505 1.910 2.371", "In 0.649 0.290 1.026", "O -1.072 0.394 2.506", "O -2.954 1.028 0.645", "O -0.254 -1.357 0.098", "In -0.415 -0.520 -2.861", "O -0.448 1.950 0.025", "Cl -2.788 -0.654 -2.220", "Cl -0.377 -0.768 -5.260", "F -0.358 1.537 -2.507", "O 1.579 -1.100 2.583", "O -0.004 -2.573 -2.082", "O 1.745 -0.331 -2.519", "O 2.346 0.385 -0.193", "H -0.716 -3.216 -2.234", "H -1.180 -0.429 3.011", "H -3.803 1.485 0.752", "H -3.052 0.459 -0.143", "H -0.381 1.851 -0.969", "H -1.411 1.848 0.218", "H 2.444 1.787 2.592", "H 2.736 1.272 -0.192", "H 2.497 -0.880 2.818", "H 1.600 -2.027 2.290", "H 1.045 2.005 3.223", "H -0.060 -2.280 -1.096", "H 2.213 -1.169 -2.670", "H -1.189 -1.403 0.347", "H -1.908 0.520 1.992", "H 2.012 -0.015 -1.550"], "the products' complex": ["O -3.343 0.619 1.219", "In -1.697 -0.861 0.620", "O -0.969 0.623 -0.660", "O -2.621 -2.193 1.881", "O -0.229 -0.108 2.195", "In 2.754 0.800 -0.316", "O -2.956 -1.618 -1.149", "Cl 4.065 1.918 1.428", "Cl 4.465 -0.567 -1.417", "F 1.999 -0.742 0.948", "O 0.975 2.068 0.274", "O 3.133 2.526 -1.787", "O 1.268 0.125 -1.885", "O 0.026 -2.239 0.026", "H -3.805 0.389 2.042", "H -1.678 1.071 -1.147", "H -2.130 -3.028 1.879", "H 0.912 2.189 1.235", "H -2.510 -1.579 -2.012", "H -3.260 -2.536 -1.050", "H -3.036 1.534 1.336", "H 0.059 -2.409 -0.930", "H 0.693 -0.280 1.867", "H 1.377 -0.810 -2.124", "H 2.830 2.322 -2.688", "H 2.664 3.341 -1.537", "H 0.877 -1.781 0.255", "H -0.314 -0.596 3.030", "H 0.122 1.599 -0.008", "H 0.327 0.224 -1.526"], "saddle 3": ["O -3.009 0.859 0.144", "In -1.335 -0.636 -0.318", "O -1.158 0.095 -2.255", "O -1.535 -1.451 1.610", "O 0.215 0.851 0.490", "In 2.181 1.308 -0.536", "O -2.909 -2.128 -1.043", "Cl 1.435 3.662 -0.413", "Cl 4.421 1.640 -1.496", "F 2.467 -0.772 -0.319", "O 0.298 -0.142 2.686", "O 3.067 1.470 1.597", "O 1.214 0.962 -2.513", "O 0.337 -2.055 -0.735", "H -3.085 1.080 1.088", "H 0.237 0.619 -2.439", "H -2.415 -1.273 1.974", "H 1.094 -0.685 2.810", "H -2.834 -2.356 -1.985", "H -2.913 -2.974 -0.565", "H 3.670 0.740 1.817", "H 1.225 -1.605 -0.560", "H 0.369 0.417 1.642", "H 1.688 0.317 -3.063", "H 2.395 1.467 2.299", "H -2.914 1.711 -0.316", "H 0.311 -2.843 -0.169", "H -0.231 1.711 0.587", "H -0.486 -0.788 2.406", "H -1.800 0.801 -2.425"], "intermediate 2": ["O -3.057 0.667 0.152", "In -1.322 -0.761 -0.278", "O -1.121 -0.016 -2.203", "O -1.320 -1.295 1.728", "O 0.139 1.009 0.345", "In 2.314 1.303 -0.609", "O -2.815 -2.379 -0.845", "Cl 1.800 3.678 -0.243", "Cl 4.571 1.532 -1.535", "F 2.418 -0.794 -0.618", "O 0.564 0.205 2.772", "O 2.951 1.033 1.584", "O 1.123 1.168 -2.480", "O 0.330 -2.178 -0.801", "H -3.229 0.794 1.100", "H 0.209 0.690 -2.377", "H -1.227 -2.257 1.812", "H -0.140 -0.476 2.526", "H -3.681 -2.290 -0.410", "H -3.004 -2.416 -1.799", "H 3.699 0.421 1.681", "H 1.207 -1.679 -0.736", "H 0.267 0.894 1.341", "H 1.590 0.711 -3.199", "H 2.221 0.653 2.130", "H -2.938 1.560 -0.216", "H 0.393 -2.918 -0.175", "H -0.333 1.854 0.229", "H 0.228 0.687 3.544", "H -1.838 0.600 -2.417"], "held point 1": ["O -2.404 0.495 -0.217", "In -0.815 -1.027 0.258", "O -0.171 -0.652 -1.810", "O -1.479 -1.690 2.109", "O 0.297 0.682 1.149", "In 3.058 1.224 -1.221", "O -1.954 -2.690 -0.774", "Cl 3.468 2.693 0.618", "Cl 4.824 1.187 -2.836", "F 3.018 -0.686 -0.448", "O -0.569 0.291 3.648", "O -0.715 2.560 -0.509", "O 1.188 1.517 -2.062", "O 1.079 -2.196 0.357", "H -1.951 1.360 -0.418", "H 0.368 -1.375 -2.171", "H -2.437 -1.834 2.101", "H 0.084 -0.047 4.279", "H -2.676 -3.063 -0.241", "H -2.349 -2.453 -1.631", "H -0.007 2.332 -1.171", "H 1.853 -1.630 0.071", "H 0.081 0.706 2.123", "H 1.262 1.797 -2.988", "H -0.797 3.524 -0.491", "H -2.931 0.273 -1.003", "H 1.285 -2.519 1.249", "H -0.006 1.535 0.751", "H -0.975 -0.517 3.222", "H 0.371 0.203 -1.943"]}, "notes_on_the_results": {"doubts": ["For the reactants' complex: a further imaginary mode of 115i cm⁻¹ remained, though it was pushed along that mode and relaxed again."]}, "run_times": ["search by a learned potential (OrbMol-v2) plus a model of solvation (30 atoms): 606 s on 32 vCPUs (AMD EPYC).", "convergence of saddles, with the descents to their ends, by B3LYP-D4 in C-PCM water, in PySCF, 11 runs (30 atoms): 520 to 1,602 s each on 16 vCPUs (AMD EPYC, Intel Xeon).", "relaxation of the lowest candidates by B3LYP-D4 in C-PCM water, in PySCF, 9 runs (30 atoms): 340 to 1,475 s each on 16 vCPUs (AMD EPYC, Intel Xeon).", "search by a learned potential (OrbMol-v2) plus a model of solvation, 7 runs (15 to 30 atoms): 80 to 1,227 s each on 16 vCPUs (AMD EPYC, Intel Xeon).", "vibrations by B3LYP-D4 in C-PCM water, in PySCF, 12 runs (30 atoms): 944 to 1,977 s each on 32 vCPUs (AMD EPYC, Intel Xeon).", "def2-TZVPD single points in PySCF, in four functionals in SMD water, and in ωB97M-V also in C-PCM and a vacuum, 18 runs (30 atoms): 790 to 1,560 s each on 8 vCPUs (AMD EPYC, Intel Xeon).", "relaxation of the lowest candidates by B3LYP-D4 in C-PCM water, in PySCF (15 atoms): 337 s on 8 vCPUs (AMD EPYC).", "vibrations by B3LYP-D4 in C-PCM water, in PySCF (15 atoms): 298 s on 16 vCPUs (AMD EPYC).", "relaxation of the lowest candidates by B3LYP-D4 in C-PCM water, in PySCF, 8 runs (2 to 15 atoms): 12 to 165 s each on 4 vCPUs (AMD EPYC, Intel Xeon).", "vibrations by B3LYP-D4 in C-PCM water, in PySCF, 4 runs (2 to 15 atoms): 7 to 311 s each on 4 vCPUs (AMD EPYC).", "search by a learned potential (OrbMol-v2) plus a model of solvation, 3 runs (2 to 10 atoms): 11 to 211 s each on 4 vCPUs (AMD EPYC).", "def2-TZVPD single points in PySCF, in four functionals in SMD water, and in ωB97M-V also in C-PCM and a vacuum, 5 runs (2 to 15 atoms): 11 to 442 s each on 4 vCPUs (AMD EPYC)."]}